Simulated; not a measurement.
{"formula": "AgCu2MgO2(SeO4)2", "space_group": "P1", "property": "orbital make-up of the electronic states", "method": {"name": "r²SCAN+U (U = 3 eV on Cu), with Löwdin's projections of the states", "program": "our DFT code", "known_error": "In our tests on eleven compounds of Cr to Ni, VASP's U, which acts on other orbitals than our DFT code's, gave the d states 1 to 9 points more of the valence edge, in one made the lowest empty state another band's, and moved the d states' centre up by up to 0.4 eV and the anion's p down by up to 0.6 in the five where those were compared, while another choice of orbitals often changes a share by 10 to 60% of itself."}, "notes": ["Our DFT code projects the states on free atoms' orbitals, made orthogonal by Löwdin's method, and our own script averages over energy, so counts and shares are approximate.", "A shell's centre is the mean energy of the middle 80% of its filled states, over all its element's atoms, and its marks are the means around their 10% and 90% points. Its count includes its share of the bonds, so a formally empty shell has one too.", "What a shell has below the lowest energy that is counted, as in the 2s bands of N, O and F, is left out, so its count can be short.", "Energies are from the valence-band top, and states are counted down to −12 eV. A shell may have gaps between its marks, so its centre is a mean and needn't be a level. Weight in a distant band can pull a mark far out, and the centre too.", "The U lowers the filled states of the shell that it acts on and raises the empty ones, so these figures depend on its size.", "The shares of the highest filled and the lowest empty state are means over any states that are degenerate with them. Those within 0.3 eV can differ, since a flatter band nearby can outweigh that state.", "The rest of the states lies in shells that aren't named, such as most elements' outer s, or in no orbital, as between the atoms. Most metals' empty p shells aren't projected on, so their neighbours' counts and shares take in part of that weight.", "These states are calculated without spin–orbit coupling, which would split Se 4p.", "The remaining notes are on the crystal's structure and ground state.", "In our tests on ten oxides and oxychlorides of divalent Cu, the gap in r²SCAN with a U missed measured ones by 0.4 eV on average, and was from 1.0 too narrow to 0.4 too wide.", "r²SCAN+U can choose the wrong magnetic order, or give one to a crystal that really has none.", "Where Cu is beyond divalent, the gap and the moments can be false: r²SCAN with a U gave both to LaCuO₃, whose films are paramagnetic metals (Wang et al., arXiv:2504.07369, 2025)."], "caution": "The crystal's structure or ground state is in some doubt; see the notes after the results.", "values": {"filled_shells": {"Ag 4d": {"electrons_per_atom": 9.9, "centre_eV": -1.16, "lower_mark_eV": -3.0, "upper_mark_eV": -0.3}, "Cu 3d": {"electrons_per_atom": 9.1, "centre_eV": -3.84, "lower_mark_eV": -5.7, "upper_mark_eV": -1.7}, "Se 4p": {"electrons_per_atom": 1.4, "centre_eV": -6.7, "lower_mark_eV": -7.9, "upper_mark_eV": -3.5}, "O 2p": {"electrons_per_atom": 5.0, "centre_eV": -3.44, "lower_mark_eV": -7.2, "upper_mark_eV": -0.9}}, "shares_within_0.3_eV_of_the_valence_band_top_percent": {"O 2p": 56, "Ag 4d": 33, "Cu 3d": 7, "the rest": 4}, "shares_within_0.3_eV_of_the_conduction_band_bottom_percent": {"O 2p": 52, "Cu 3d": 37, "Se 4p": 1, "Ag 4d": 1, "the rest": 9}, "shares_of_the_highest_filled_state_percent": {"O 2p": 59, "Ag 4d": 29, "Cu 3d": 9, "the rest": 3}, "shares_of_the_lowest_empty_state_percent": {"O 2p": 50, "Cu 3d": 37, "Se 4p": 1, "the rest": 11}}, "structure": {"cell": {"a": 5.744, "b": 5.968, "c": 7.284, "alpha": 102.06, "beta": 100.27, "gamma": 113.8}, "sites": [["Ag", "1a", 0, 0, 0], ["Cu", "1a", 0.0959, 0.1478, 0.5771], ["Cu", "1a", 0.5911, 0.6411, 0.5585], ["Mg", "1a", 0.0276, 0.5491, 0.3956], ["Se", "1a", 0.5081, 0.9477, 0.2476], ["Se", "1a", 0.6784, 0.3314, 0.8655], ["O", "1a", 0.2717, 0.4948, 0.5984], ["O", "1a", 0.3151, 0.0867, 0.2745], ["O", "1a", 0.3523, 0.1795, 0.8181], ["O", "1a", 0.4012, 0.7169, 0.3595], ["O", "1a", 0.4967, 0.8208, 0.0268], ["O", "1a", 0.7757, 0.5696, 0.7605], ["O", "1a", 0.7908, 0.1321, 0.7761], ["O", "1a", 0.816, 0.1713, 0.3772], ["O", "1a", 0.8263, 0.4738, 0.1005], ["O", "1a", 0.904, 0.789, 0.5033]], "relaxed_in": "r²SCAN+U (U = 3 eV on Cu)", "starting_structure": "a calculated one from the Materials Project"}, "ground_state": {"method": "r²SCAN+U", "program": "our DFT code", "energy_above_hull_meV_per_atom": 121, "magnetic_order": "antiferromagnetic", "kind_of_order_is_decided_in_this_method": false}, "notes_on_the_results": {"notes": ["The remaining notes are on the crystal's structure and ground state.", "The crystal's relaxation began in space group Cm with 16 atoms in the primitive cell, and didn't keep that symmetry.", "The magnetic order is undecided, since the lowest states are too close to rank with confidence.", "The electrons with a U may settle in several states, and this is the lowest that a search found in this cell."]}, "run_times": {"this_property": ["Our DFT code, r²SCAN+U single point with density of states (32 atoms, 80 k-points, 441-point k-mesh for the density of states, spin-polarised): 8.5 min on 16 vCPUs (Intel Xeon)."]}}